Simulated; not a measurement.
{"formula": "Ca2GaBiAs", "space_group": "P2_1/m", "property": "optical response and colour of a metal", "method": {"name": "r²SCAN+rVV10", "program": "dft", "known_error": "In our tests on 21 metals, its reflectance near 633 nm missed the measured one by 4 percentage points in the median, but by 19 to 28 in copper, TiN and AuAl₂, and in an earlier test by 38 in VN."}, "notes": ["The spectrum is that of independent particles, without local fields or spin–orbit coupling. The free electrons' damping isn't calculated, but taken as 0.1 eV. The transitions between bands are smeared by 0.1 eV, and their lifetimes, which would smooth peaks and dips, are left out.", "A reflectance is a flat surface's at normal incidence, and the colour is that of its mirror reflection in daylight. They and ε are means over polarisations. The film is free-standing and has that mean ε, and the sunlight is AM1.5G. The sphere is far smaller than the wavelength, and a value for a range is a mean over photon energy. The dip is the lowest clear local minimum from 390 to 750 nm, and its place is only rough.", "The lowest plasmon is taken as the first energy at which ε₁ rises through zero with an ε₂ under 2, or under 5 if that zero is sharp. The strongest peak of energy loss can lie far higher. Over 8 eV ε₁ often grazes zero, so the plasmon can be many eV wide, and another zero could have counted. Its energy hasn't been tested against measurement."], "values": {"unscreened_plasma_energy_of_free_electrons_eV": 2.21, "least_unscreened_plasma_energy_over_polarisations_eV": 1.42, "polarisation_of_plasmon_and_onset": "in the direction in which the crystal conducts best", "lowest_plasmon_eV": 12.97, "interband_onset_eV": null, "reflectance_percent": {"450 nm": 38, "550 nm": 35, "633 nm": 38, "650 nm": 39}, "permittivity_at_633_nm": {"ε1": 7.9, "ε2": 12}, "dip_in_reflectance": {"wavelength_nm": 550, "reflectance_percent": 35}, "interband_ε2": {"0.5 eV": 3.1, "0.75 eV": 3.5, "1 eV": 2.8, "1.25 eV": 6.2, "1.5 eV": 10, "2 eV": 11, "3 eV": 12, "5 eV": 8.1}, "colour_CIELAB": {"L*": 67, "a*": 3, "b*": -3, "C*": 4}, "sunlight_absorbed_by_an_opaque_piece_percent": 63, "daylight_through_a_10_nm_film_percent": 40, "width_of_hyperbolic_range_eV": 0.08, "absorption_of_a_small_sphere_in_water_um2_per_um3": {"400 to 700 nm": 10, "700 to 1350 nm": 3.3}, "mean_interband_ε2_from_800_to_2500_nm": 4.9}, "structure": {"cell": {"a": 7.185, "b": 4.336, "c": 9.463, "beta": 106.24}, "sites": [["Ca", "2e", 0.2302, 0.25, 0.4894], ["Ca", "2e", 0.2329, 0.25, 0.8954], ["Ga", "2e", 0.4931, 0.25, 0.2865], ["Bi", "2e", 0.7362, 0.25, 0.8263], ["As", "2e", 0.8344, 0.25, 0.3137]], "relaxed_in": "r²SCAN+rVV10", "starting_structure": "a calculated one from the Alexandria database"}, "ground_state": {"method": "r²SCAN+rVV10", "program": "dft", "energy_above_hull_meV_per_atom": 117, "magnetic_order": "none"}, "notes_on_the_results": {"notes": ["The free electrons' plasma energy is 2.21 eV (3.0 along b, 1.9 nearly perpendicular to the bc plane and 1.4 at 6° from c). The plasmon is given for light polarised in the direction in which the crystal conducts best. That polarisation's ε₁ first rises through zero at 0.74 eV, but with an ε₂ of 6.6 that is too damped to count as a plasmon. The lowest zero that is sharp, or has little loss, is the plasmon at 12.97 eV.", "Up to 8 eV, the mean ε₂ of the transitions between bands has local peaks of 12 at 1.8 eV and 15 at 3.2 eV. For light polarised in the direction in which the crystal conducts best, the ε₂ of the transitions between bands is already over 1 at 0.3 eV, the lowest energy that is looked at, so no onset is given. A clear window, in which it stays under 1 just above the plasmon, is looked for only where the plasmon lies under 5 eV.", "At 633 nm, by axis, ε is 7.0 + 8.8i at 28° from c, 8.2 + 12i at 45° from a and 8.7 + 14i along b. Depending on the polarisation, the reflectance runs from 32 to 43%, a contrast of 11 points.", "The absorption of a small sphere of it in water has no strong, clear peak between 0.5 and 5 eV, but rises to 58 μm² per μm³ by 5 eV. The sphere's plasmon needs ε₁ near −3.5 and a small ε₂.", "From 0.54 eV to 0.62 eV the crystal is hyperbolic: ε₁ is negative for one polarisation and positive for another, and in both larger in size than ε₂. The loss matters least at 0.58 eV, where ε is −11 + 7.7i along b and 7.2 + 5.1i at 35° from a. Its lower end is set by the positive ε₁, and just beyond it ε is 5.3 + 5.7i at 32° from a. Its upper end is set by the negative ε₁, and just beyond it ε is −6.7 + 7.0i along b."]}, "run_times": {"this_property": ["r²SCAN+rVV10 single point with independent-particle optics (10 atoms, 240 k-points, 120-point k-mesh for the optics, 162 bands, k·p interpolation between the k-points): 51 s on 16 vCPUs (Intel Xeon)."]}}